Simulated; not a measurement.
{"formula": "Cs2Li2HfSe4", "space_group": "C222", "property": "Bader charges", "method": {"name": "r²SCAN+rVV10, with Bader's analysis of the density", "program": "our DFT code", "known_error": "In our tests on over 100 crystals, our DFT code's and VASP's mean charges of an element differed by 0.01 e in the median, and by about 0.3 e at most, in perchlorates, where our DFT code's match a calculation with all the electrons."}, "notes": ["A Bader charge is not an oxidation state: in a salt it's usually smaller, and in an alloy it also counts how the atoms share the space.", "Our own script averages the atoms' charges, and gives any maximum of the density on a bond between two like atoms of a non-metal or metalloid to those atoms.", "The values leave out spin–orbit coupling.", "The remaining notes are on the crystal's structure and ground state.", "The gap in r²SCAN+rVV10 is typically 20 to 30% too narrow, by our tests."], "structure": {"cell": {"a": 6.3, "b": 14.085, "c": 6.292}, "sites": [["Cs", "4k", 0.25, 0.25, 0.269], ["Li", "2a", 0, 0, 0], ["Li", "2c", 0.5, 0, 0.5], ["Hf", "2b", 0, 0.5, 0], ["Se", "8l", 0.2341, 0.4021, 0.767]], "relaxed_in": "r²SCAN+rVV10", "starting_structure": "a calculated one, made by putting other elements into a structure from the Materials Project or the Crystallography Open Database and relaxing it with the learned potential PET-OMat"}, "values": {"mean_charges_e": {"Cs": 0.8, "Li": 0.88, "Hf": 1.89, "Se": -1.31}, "mean_basin_volumes_Å3": {"Cs": 38.8, "Li": 3.9, "Hf": 15.5, "Se": 44.6}}, "ground_state": {"method": "r²SCAN+rVV10", "program": "our DFT code", "energy_above_hull_meV_per_atom": 16, "magnetic_order": "none"}, "run_times": {"this_property": ["Our DFT code, r²SCAN+rVV10 single point with Bader charges (9 atoms, 144 k-points): 51 s on 4 vCPUs (Intel Xeon)."]}}